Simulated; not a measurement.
{"material": "amorphous Ti₇₁Al₂₉ oxide", "nominal_atomic_percent": {"Al": 10.16, "O": 64.97, "Ti": 24.87}, "how_its_cells_were_made": "The learned potential PET-MAD-S 1.6 cooled 6 melts of about 99 atoms (starting temperature 3100 to 3400 K) at 68 to 75 K/ps, with its pressure corrected to DFT's, to 45% of their starting temperature, and then to 300 K in a few ps. VASP, in r²SCAN+rVV10 without spin, then relaxed each glass's atoms and volume at 0 K. Springs kept the hot anions from pairing. So fast a quench leaves more disorder than a real glass has, and the composition may really crystallise or unmix.", "cell": "Number 4 of 6. One cell's values scatter about the glass's.", "atoms_in_the_cell": {"Al": 10, "O": 63, "Ti": 24}, "structure": {"method": "A learned potential's quench, last relaxed in r²SCAN+rVV10 by our DFT code.", "cubic_cell_side_angstrom": 10.34, "positions_angstrom": {"Al": [[2.24, 9.06, 5.22], [2.44, 1.99, 5.92], [8.62, 6.6, 1.34], [1.86, 4.41, 8.04], [1.36, 3.7, 4.12], [4.94, 0.78, 10.3], [5.75, 6.22, 9.15], [0.59, 5.69, 2.44], [5.93, 8.3, 1.48], [9.49, 7.71, 4.39]], "O": [[2.8, 3.16, 7.25], [4.56, 7.2, 8.23], [9.82, 8.35, 8.07], [5.56, 3.22, 4.87], [9.62, 5.89, 8.41], [7.05, 0.8, 6.82], [3.32, 7.42, 5.2], [6.97, 6.8, 2.11], [1.41, 0.83, 8.48], [10.18, 5.59, 0.79], [7.37, 9.3, 1.84], [0.77, 2.88, 5.63], [8.0, 3.9, 6.51], [6.36, 0.09, 9.44], [6.99, 6.16, 7.84], [1.25, 2.12, 3.04], [5.27, 8.99, 6.68], [9.53, 9.93, 6.1], [6.21, 0.45, 4.05], [5.43, 4.83, 10.14], [3.14, 3.68, 1.73], [5.01, 9.92, 1.31], [5.73, 3.06, 7.85], [1.57, 0.48, 5.48], [0.45, 3.6, 8.81], [3.96, 1.54, 2.77], [4.46, 5.22, 6.6], [8.15, 3.17, 9.25], [8.78, 7.97, 0.17], [3.42, 1.88, 10.25], [4.36, 5.37, 3.53], [8.46, 1.08, 1.75], [10.27, 4.1, 3.07], [3.98, 9.94, 9.07], [2.48, 10.29, 1.51], [6.0, 7.74, 10.1], [10.21, 9.45, 1.8], [8.63, 3.58, 1.26], [1.52, 5.84, 7.11], [5.78, 2.35, 0.38], [4.61, 7.92, 2.66], [9.2, 0.27, 9.42], [6.17, 6.66, 5.22], [3.91, 9.86, 4.72], [9.14, 6.71, 5.87], [0.71, 8.03, 5.14], [9.63, 6.87, 2.85], [1.61, 8.57, 10.03], [2.83, 4.69, 9.47], [9.37, 1.68, 7.38], [7.44, 8.67, 7.95], [7.72, 5.1, 4.22], [2.3, 8.77, 3.33], [3.04, 3.2, 4.64], [4.16, 1.41, 6.31], [6.08, 4.06, 2.35], [2.05, 8.65, 7.1], [7.82, 5.66, 10.26], [8.31, 8.95, 4.2], [0.51, 1.99, 0.66], [1.75, 5.46, 3.85], [9.15, 1.45, 4.05], [1.93, 6.85, 1.85]], "Ti": [[3.11, 6.76, 3.42], [2.26, 9.52, 8.67], [0.5, 7.26, 6.9], [7.48, 2.6, 7.6], [7.82, 0.08, 3.38], [9.76, 2.44, 2.25], [4.68, 7.03, 6.36], [0.07, 1.76, 9.12], [3.91, 3.7, 0.05], [8.6, 10.09, 7.58], [5.4, 0.24, 5.73], [3.9, 9.87, 2.85], [9.42, 4.63, 9.76], [6.27, 5.75, 3.43], [8.42, 7.24, 8.8], [5.63, 9.0, 8.61], [7.66, 5.63, 6.0], [1.46, 8.68, 1.53], [4.52, 3.29, 3.41], [10.14, 1.27, 5.59], [8.77, 9.84, 0.74], [4.58, 3.44, 6.5], [2.38, 1.83, 1.62], [6.86, 3.73, 0.65]]}}, "density": {"method": "The volume that VASP's r²SCAN+rVV10 gave after the learned potential's quench.", "known_error": "It was 4% from the measured density (root mean square) in 45 oxide glasses and dense films.", "g_per_cm3": 3.64}, "thermal_conductivity": {"method": "Calculated by the harmonic theory of Allen and Feldman, in r²SCAN+rVV10 without spin, by our plane-wave PAW DFT code. That relaxed the cell's atoms again at its volume, to 0.003 eV/Å, and found its force constants by perturbation theory, at 500 eV and Γ. They were interpolated to 4×4×4 wavevectors, with the long-ranged forces of the Born charges. A mode's diffusivity sums its couplings to the others by the heat flux, and we gave that sum's delta function a Gaussian's standard deviation of 1.4 meV, which is four spacings of the lower half of the modes. The modes have Bose–Einstein statistics, and the structure is frozen at every temperature. Anharmonicity, the long free paths of sound waves, any electrons' heat and a film's interfaces are left out.", "known_error": "It usually reads low, and it failed its check on films. For about 55 bulk oxide glasses at room temperature, it gave a median 0.8 of the measured value, and 0.65 to 1.1 for eight in ten. About a quarter of those were measured as diffusivities, which we multiplied by our own heat capacities. For 19 oxide and nitride films the median was 0.8 too, but that range was 0.5 to 1.6, and it predicted the changes between one laboratory's films no better than assuming none. In–Zn and In–Ga–Zn oxides read 0.45 to 0.75, and no oxide of Hf or Zr could be checked. Other temperatures are nearly unchecked, and the cold values can be much lower still, as Si₃N₄'s was at 100 K.", "at_300_k_w_per_m_k": 1.24, "along_x_y_and_z_at_300_k_w_per_m_k": [1.26, 1.29, 1.16], "by_temperature_w_per_m_k": {"100 K": 0.521, "150 K": 0.785, "200 K": 0.984, "250 K": 1.13, "300 K": 1.24, "400 K": 1.37, "500 K": 1.45, "600 K": 1.5}}, "dielectric_response": {"method": "Perturbation theory in r²SCAN+rVV10 by our DFT code, on a shifted 2×2×2 mesh, with the ions' part from the harmonic modes at Γ. One soft mode can dominate that part in a cell.", "known_error": "These weren't themselves checked against measurements. In 356 oxide cells both constants were a median 2% above those of a method in VASP, whose static constant erred by about 25% against measured oxides. That one was 1.6 to 1.8 times too high for five of nine films with much La or Zr, and only 0.4 to 0.6 of the four highest measured constants, those of Nb₂O₅, SrTa₂O₆, LaLuO₃ and a bismuth borate.", "electronic_dielectric_constant": 4.63, "static_dielectric_constant": 21.3, "mean_born_charges_e": {"Al": 3.27, "O": -2.38, "Ti": 4.89}}, "run_times": ["r²SCAN+rVV10 relaxation, perturbation theory with a field and Allen–Feldman sums in our DFT code (97 atoms): 379 s on 16 vCPUs (AMD EPYC)."]}